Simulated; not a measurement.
{"material": "amorphous SiO₂/largely crystalline HfO₂ with an oxide layer of 75% Ca and 25% V", "family": "dipole layers between amorphous silica and largely crystalline hafnia", "design": {"dopant": "Ca", "codopant": "V", "share": 25}, "added_cations_1e14_per_cm2": {"Ca": 5.44, "V": 1.81}, "method": "Learned potentials made this structure. NEP89 quenched the two films, and PET-MAD relaxed them, and then, with every mass set to 25 u, melted the middle of the stack at 5000 K, held it at 3200 K for 4.5 ps, cooled it to 1400 K in 9 ps and then to 100 K, and relaxed it. r²SCAN at 500 eV (PAW, Γ point, dipole correction) then relaxed it for up to 12 steps, towards 0.12 eV/Å. Atoms tagged 0 stayed where the potentials put them, and those tagged 2 moved as one body. The undoped stacks' and crystalline oxides' values were calculated beforehand in the DFT code, with the same PAW files. A threshold shift is the vacuum step of a blank, which is the same stack with a layer of HfO₂, less this stack's.", "check_against_measurements": "This method missed its check: for six elements, differences between mean shifts were 0.32 V off, where 0.25 was allowed and predicting no change gives 0.44. That supports a large change's direction, and not its size. The other quantities are unchecked. No measured shift was compared for Ca. No measured shift was compared for V.", "limits": "There is no silicon channel, gate metal or fixed charge, and the layer was put at the interface by hand. The potentials have no explicit long-range electrostatics. PET-MAD's energies favour large dipoles more than r²SCAN's do, so it probably exaggerates differences between layers. The slab's free faces can set its gap. The melt's height is fixed by an assumed volume for each oxide, which the added thickness mostly repeats.", "note": "This is one small glass. Its step scatters from glass to glass by 0.6 to 1.2 V, depending on the layer, so only the mean of many is a prediction. A state's shares are as the DFT code divides it among the atoms, and another division would give other shares.", "zero_of_the_shifts": "The blank only adds HfO₂ to HfO₂, which should shift nothing, yet its vacuum step lies 0.26 ± 0.05 V from that of the stack with no layer, for an unknown cause. So the zero of these shifts is unsure by about that much, and those from the blank were mostly more negative than the measured ones.", "threshold_shift_of_all_cells_V": {"mean": -0.585, "standard_error": 0.078, "cells": 127, "mean_from_the_stack_with_no_layer": -0.326}, "r2SCAN": {"vacuum_step_hafnia_less_silica_eV": -1.122, "slab_gap_eV": 1.808, "highest_filled_state_shares": {"O": 0.94, "Si": 0.04, "Hf": 0.0, "Ca": 0.01, "V": 0.01}, "lowest_empty_state_shares": {"O": 0.27, "Si": 0.0, "Hf": 0.02, "Ca": 0.0, "V": 0.7}, "threshold_shift_V": -0.486, "largest_force_left_eV_per_angstrom": 0.622, "dopants": {"Ca": {"effective_coordination_number": 5.42, "oxygen_bond_angstrom": 2.349, "share_of_its_oxygens_on_Si": 0.47, "share_of_its_oxygens_on_Hf": 0.62}, "V": {"effective_coordination_number": 4.26, "oxygen_bond_angstrom": 1.771, "share_of_its_oxygens_on_Si": 0.5, "share_of_its_oxygens_on_Hf": 0.5}}, "Si_O_Si_bridges": 41, "oxygens_on_one_Si": 14, "O_O_bonds": 0}, "structure_from_the_learned_potentials": {"cell_angstrom": [10.5, 10.5, 29.0], "elements": "O O O Si O Si O Si O O O Si Si O Si O Si O O Si O O O Si Si O O O Si Si O Si O Si O Si O Si O Si O O Si O Si O O O O Si O O O O O O O O O O Si O Si O Si O O O O O Si O Hf Hf O Hf O O O O O O Hf O Hf Hf O Hf O Hf O O O O O Hf Hf Hf O O Hf O Hf O O O O Hf Hf O O O Hf O O O Hf O O Hf O O O Hf O O O O O O Hf O Hf O O O Hf O O Hf O O Hf O O O O O O O O O O Ca Ca O V Ca Ca V O Ca Ca", "tags": "1110100110100011111010010000001110010101011001001011010100111100100011102221121221221211112211121112121211212121221211222122212121112122121212211111111111111111111", "positions_angstrom": [[2.83, 5.763, 10.123], [3.975, 2.274, 12.079], [4.41, 0.856, 9.908], [3.048, 6.274, 8.564], [4.48, 5.773, 12.478], [3.704, 4.766, 6.099], [3.866, 1.414, 7.609], [4.028, 2.367, 10.486], [2.253, 8.3, 15.952], [5.513, 8.206, 5.484], [5.776, 5.809, 9.909], [8.765, 9.824, 6.417], [5.03, 0.634, 8.426], [2.208, 0.648, 5.66], [2.603, 9.646, 16.678], [6.496, 8.596, 12.988], [5.629, 7.186, 9.11], [7.476, 10.222, 11.07], [8.597, 1.61, 9.919], [8.962, 6.721, 6.608], [2.026, 9.492, 18.267], [8.94, 5.704, 7.888], [10.147, 10.12, 5.572], [3.005, 6.049, 11.749], [7.987, 1.631, 8.403], [7.657, 6.452, 5.637], [0.04, 3.918, 9.045], [5.44, 9.821, 7.534], [5.764, 9.775, 5.928], [8.961, 4.293, 8.684], [4.99, 3.666, 14.048], [8.999, 0.299, 10.858], [0.832, 1.381, 9.417], [3.611, 1.467, 6.009], [2.461, 5.691, 5.496], [5.67, 4.959, 13.292], [8.666, 0.412, 7.606], [0.823, 4.007, 12.97], [1.766, 6.825, 7.743], [0.919, 10.251, 9.285], [6.324, 6.992, 7.681], [7.917, 4.324, 9.933], [4.899, 2.097, 13.429], [6.371, 1.542, 8.476], [6.106, 6.777, 6.076], [2.13, 9.573, 10.134], [8.414, 3.063, 7.754], [5.112, 5.533, 5.673], [2.618, 3.014, 9.974], [1.471, 6.856, 6.134], [6.196, 8.266, 10.137], [9.989, 9.815, 9.994], [4.819, 0.511, 5.332], [4.092, 1.231, 14.508], [8.879, 8.308, 7.013], [6.59, 4.337, 12.04], [3.632, 4.993, 7.719], [3.628, 3.132, 5.686], [2.689, 7.616, 11.896], [9.518, 0.834, 12.259], [2.715, 9.232, 11.657], [6.785, 5.64, 14.238], [1.202, 9.896, 6.079], [1.726, 8.403, 5.599], [6.366, 4.435, 10.428], [1.096, 9.805, 7.683], [4.09, 7.516, 8.762], [7.354, 10.024, 5.6], [0.46, 3.227, 11.527], [5.271, 3.326, 10.037], [0.978, 2.902, 9.999], [10.402, 6.494, 5.866], [4.107, 9.368, 23.234], [9.364, 9.363, 23.246], [5.254, 0.615, 23.668], [0.463, 0.578, 18.259], [9.614, 2.106, 17.636], [0.328, 2.363, 21.849], [1.594, 0.402, 16.286], [5.579, 5.867, 21.849], [5.25, 4.118, 23.663], [3.998, 0.449, 19.599], [4.103, 5.864, 23.233], [8.11, 2.363, 21.663], [3.028, 2.373, 19.506], [1.445, 0.615, 22.131], [4.423, 6.213, 18.208], [8.17, 9.101, 16.248], [4.056, 4.072, 19.733], [8.234, 5.808, 19.587], [0.33, 9.364, 21.851], [8.105, 5.866, 21.662], [1.527, 0.753, 20.006], [9.412, 4.11, 19.429], [4.471, 8.558, 19.268], [1.44, 7.614, 22.127], [2.913, 5.737, 19.485], [8.74, 5.382, 14.975], [1.571, 4.056, 19.994], [2.814, 0.62, 23.606], [8.174, 1.802, 16.16], [0.007, 7.609, 23.661], [0.378, 4.043, 18.101], [5.249, 7.615, 23.664], [6.974, 7.55, 20.001], [1.642, 2.441, 17.94], [8.068, 0.615, 23.624], [5.597, 0.697, 18.082], [4.104, 2.364, 23.236], [6.676, 0.401, 16.237], [2.853, 5.861, 21.644], [9.077, 0.211, 15.33], [1.441, 4.113, 22.129], [2.859, 9.376, 21.646], [6.338, 1.455, 13.145], [5.585, 9.368, 21.854], [8.204, 2.287, 19.541], [6.987, 4.06, 20.043], [2.81, 4.116, 23.602], [9.362, 2.36, 23.246], [0.325, 5.862, 21.846], [6.334, 8.134, 16.14], [8.065, 7.615, 23.619], [6.695, 4.115, 22.145], [0.007, 4.112, 23.663], [6.732, 0.832, 19.926], [2.857, 2.362, 21.645], [9.879, 4.948, 16.595], [2.811, 7.617, 23.596], [9.394, 0.534, 19.673], [8.582, 9.104, 19.566], [7.174, 5.936, 17.893], [9.359, 5.861, 23.245], [7.03, 2.328, 17.848], [8.064, 4.114, 23.619], [8.114, 9.372, 21.663], [5.931, 7.51, 17.992], [0.011, 0.612, 23.666], [9.533, 7.342, 19.351], [6.699, 0.616, 22.148], [1.233, 2.924, 14.096], [5.584, 2.365, 21.855], [6.694, 7.616, 22.146], [7.176, 9.304, 18.172], [9.943, 4.812, 13.462], [4.37, 9.574, 11.767], [1.96, 10.001, 12.783], [8.169, 3.319, 14.953], [9.051, 7.406, 15.585], [1.963, 5.112, 12.568], [2.121, 7.689, 20.058], [1.626, 5.605, 17.955], [4.175, 10.051, 16.869], [2.784, 2.369, 15.804], [0.473, 7.359, 17.061], [9.727, 9.42, 17.691], [6.1, 9.279, 11.583], [5.186, 9.766, 14.769], [0.552, 0.573, 13.939], [3.107, 9.317, 19.744], [4.352, 2.25, 17.817], [8.19, 2.65, 12.675], [5.625, 4.188, 18.189]]}, "structure_after_r2SCAN": {"cell_angstrom": [10.5, 10.5, 29.0], "elements": "O O O Si O Si O Si O O O Si Si O Si O Si O O Si O O O Si Si O O O Si Si O Si O Si O Si O Si O Si O O Si O Si O O O O Si O O O O O O O O O O Si O Si O Si O O O O O Si O Hf Hf O Hf O O O O O O Hf O Hf Hf O Hf O Hf O O O O O Hf Hf Hf O O Hf O Hf O O O O Hf Hf O O O Hf O O O Hf O O Hf O O O Hf O O O O O O Hf O Hf O O O Hf O O Hf O O Hf O O O O O O O O O O Ca Ca O V Ca Ca V O Ca Ca", "tags": "1110100110100011111010010000001110010101011001001011010100111100100011102221121221221211112211121112121211212121221211222122212121112122121212211111111111111111111", "positions_angstrom": [[2.75, 5.733, 10.085], [3.691, 2.277, 11.89], [4.39, 0.844, 9.893], [3.048, 6.274, 8.564], [4.26, 5.473, 12.45], [3.704, 4.766, 6.099], [3.866, 1.414, 7.609], [3.933, 2.396, 10.312], [1.931, 7.91, 15.446], [5.513, 8.206, 5.484], [5.816, 5.886, 9.917], [8.765, 9.824, 6.417], [5.03, 0.634, 8.426], [2.208, 0.648, 5.66], [2.215, 9.246, 16.212], [6.567, 8.95, 12.944], [5.638, 7.296, 9.143], [7.515, 10.102, 10.663], [8.66, 1.617, 9.887], [8.962, 6.721, 6.608], [1.586, 9.076, 17.76], [8.94, 5.704, 7.888], [10.147, 10.12, 5.572], [2.853, 5.944, 11.709], [7.987, 1.631, 8.403], [7.657, 6.452, 5.637], [0.04, 3.918, 9.045], [5.44, 9.821, 7.534], [5.764, 9.775, 5.928], [8.961, 4.293, 8.684], [4.991, 3.214, 13.835], [8.997, 0.194, 10.697], [0.843, 1.313, 9.373], [3.611, 1.467, 6.009], [2.461, 5.691, 5.496], [5.463, 4.644, 13.183], [8.666, 0.412, 7.606], [0.654, 3.892, 12.844], [1.766, 6.825, 7.743], [0.954, 10.193, 9.259], [6.324, 6.992, 7.681], [7.883, 4.281, 9.92], [4.725, 1.748, 13.052], [6.371, 1.542, 8.476], [6.106, 6.777, 6.076], [2.155, 9.49, 10.093], [8.414, 3.063, 7.754], [5.112, 5.533, 5.673], [2.562, 3.045, 9.747], [1.471, 6.856, 6.134], [5.971, 8.404, 10.226], [10.031, 9.721, 9.912], [4.819, 0.511, 5.332], [4.004, 0.844, 14.13], [8.879, 8.308, 7.013], [6.474, 4.222, 11.935], [3.632, 4.993, 7.719], [3.628, 3.132, 5.686], [2.673, 7.525, 11.924], [9.369, 0.7, 12.139], [2.672, 9.136, 11.621], [6.427, 5.38, 14.214], [1.202, 9.896, 6.079], [1.726, 8.403, 5.599], [6.299, 4.45, 10.333], [1.096, 9.805, 7.683], [4.09, 7.516, 8.762], [7.354, 10.024, 5.6], [0.412, 3.041, 11.431], [5.175, 3.375, 9.904], [0.951, 2.842, 9.904], [10.402, 6.494, 5.866], [3.697, 8.988, 22.672], [8.954, 8.983, 22.684], [4.844, 0.235, 23.106], [0.055, 0.218, 17.734], [9.254, 1.797, 17.132], [-0.082, 1.983, 21.288], [1.258, 0.033, 15.824], [5.169, 5.487, 21.287], [4.84, 3.738, 23.101], [3.583, 0.018, 19.07], [3.693, 5.484, 22.672], [7.7, 1.983, 21.101], [2.654, 1.984, 18.967], [1.035, 0.235, 21.57], [4.038, 5.817, 17.624], [7.74, 8.816, 15.663], [3.661, 3.697, 19.169], [7.863, 5.431, 19.022], [-0.079, 8.985, 21.289], [7.695, 5.487, 21.1], [1.11, 0.407, 19.45], [9.04, 3.728, 18.959], [4.074, 8.102, 18.763], [1.03, 7.234, 21.566], [2.539, 5.377, 18.924], [8.414, 5.127, 14.664], [1.182, 3.69, 19.445], [2.404, 0.24, 23.045], [7.813, 1.493, 15.656], [-0.403, 7.229, 23.099], [0.032, 3.668, 17.634], [4.84, 7.235, 23.103], [6.583, 7.163, 19.431], [1.292, 2.07, 17.409], [7.658, 0.235, 23.063], [5.273, 0.288, 17.544], [3.694, 1.984, 22.674], [6.319, 0.058, 15.694], [2.443, 5.482, 21.083], [8.773, -0.064, 14.901], [1.031, 3.733, 21.567], [2.449, 8.996, 21.084], [6.031, 1.05, 12.317], [5.175, 8.988, 21.292], [7.826, 1.948, 19.007], [6.588, 3.695, 19.477], [2.4, 3.736, 23.04], [8.952, 1.981, 22.684], [-0.085, 5.482, 21.284], [5.913, 7.78, 15.609], [7.655, 7.236, 23.057], [6.285, 3.736, 21.583], [-0.403, 3.732, 23.102], [6.336, 0.443, 19.377], [2.447, 1.983, 21.083], [9.409, 4.724, 16.311], [2.401, 7.237, 23.035], [8.979, 0.176, 19.131], [8.164, 8.746, 19.004], [6.792, 5.552, 17.331], [8.949, 5.481, 22.683], [6.656, 1.965, 17.324], [7.654, 3.734, 23.057], [7.704, 8.993, 21.102], [5.543, 7.11, 17.442], [-0.399, 0.232, 23.104], [9.134, 6.987, 18.8], [6.289, 0.236, 21.587], [1.056, 2.836, 13.989], [5.174, 1.985, 21.293], [6.284, 7.236, 21.584], [6.739, 8.949, 17.62], [9.691, 4.6, 13.176], [4.283, 9.51, 11.851], [1.869, 9.896, 12.724], [7.916, 2.989, 14.437], [8.705, 7.126, 15.097], [1.718, 5.066, 12.458], [1.704, 7.296, 19.509], [1.265, 5.231, 17.409], [3.782, 9.656, 16.422], [2.612, 1.958, 15.427], [0.08, 7.032, 16.631], [9.3, 9.076, 17.162], [6.069, 9.683, 11.594], [4.589, 9.155, 14.314], [0.287, 0.365, 13.741], [2.731, 8.907, 19.21], [3.998, 1.842, 17.323], [8.186, 2.608, 12.19], [5.236, 3.809, 17.623]]}, "run_times": ["melt and quench of 2 cells with the learned potential PET-MAD, 64 runs (163 atoms): 2,409 to 5,309 s each on 4 vCPUs (AMD EPYC, Intel Xeon).", "r²SCAN relaxation, 127 runs (163 atoms): 123 to 1,104 s each on 16 vCPUs (AMD EPYC, Intel Xeon).", "HSE06 single point, 4 runs (163 atoms): 705 to 958 s each on 16 vCPUs (AMD EPYC, Intel Xeon)."]}